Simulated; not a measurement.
{"formula": "NiSi2", "space_group": "Fm-3m", "property": "dilute substitutional solute", "of": {"solute": "Se"}, "method": {"name": "r²SCAN supercell, relaxed in a fixed cell and corrected for its strain", "program": "dft", "known_error": "In pure non-magnetic metals, plain r²SCAN missed 22 measured heats of solution by 0.13 eV on average and up to 0.5, 32 changes of volume by 0.6 Å³ and up to 3.8, with transition metals' the worst, and 18 bindings with a vacancy by 0.07 eV and up to 0.2, and all three heats at saturation were 0.3 to 0.7 eV too high; no compound was checked."}, "notes": ["One atom of Se took the place of one of Si or Ni in a supercell of 48 atoms that repeats every 9.3 Å, and the atoms were relaxed in the fixed cell. Each of two unlike sites was calculated.", "No site between the atoms was calculated. Each relaxation kept its starting symmetry, so a lower form with less would have been missed. Zero-point motion and the entropy of vibrations are left out."], "caution": "Some of these results are doubtful; see the notes after them.", "structure": {"cell": {"a": 5.384}, "sites": [["Ni", "4a", 0, 0, 0], ["Si", "8c", 0.25, 0.25, 0.25]], "relaxed_in": "r²SCAN", "starting_structure": "a measured one from the Crystallography Open Database"}, "values": {"replaces": "Si", "heat_of_solution_from_its_element_eV": 1.56, "chemical_potential_of_the_replaced_atom_for_that_heat_from_its_element_eV": -0.1, "heat_of_solution_at_saturation_eV": 2.29, "change_of_volume_Å3_per_solute_atom": 8.8, "strongest_binding_with_a_neighbouring_vacancy_that_is_not_rare_at_that_chemical_potential_eV": 0.61, "that_vacancy_is_of": "Si"}, "ground_state": {"method": "r²SCAN", "program": "dft", "energy_above_hull_meV_per_atom": 0, "magnetic_order": "none"}, "notes_on_the_results": {"notes": ["Its heat of solution on Si is 1.56 eV, counted from trigonal Se (space group P3_121). That is for the growth of the host that favours the solute most, with a chemical potential, counted from the element at 0 K, of −0.10 eV for Si, in equilibrium with solid NiSi from the Materials Project. It would be 4.44 eV on Ni, in the growth that favours each. So those differences aren't site preferences. In a growth in which the host is poorest in Si, the Se prefers the site of Si to that of Ni by 3.09 eV. In a growth in which the host is poorest in Ni, the Se prefers the site of Si to that of Ni by 2.78 eV. At saturation the heat on Si is 2.29 eV, with chemical potentials, counted from the elements at 0 K, of −0.72 eV for Se and −0.10 eV for Si, in equilibrium with solid SiSe₂ from the Materials Project and solid NiSi from the Materials Project. The higher that is, the less dissolves.", "Relaxing moves the nearest atoms: 4 Ni by 0.07 Å outwards on average; 6 Si by 0.09 Å outwards on average. By the cell's stress and the host's bulk modulus, each atom of Se would swell the crystal by 8.8 Å³, or 68% of a mean atom's volume. For the fixed cell's strain, 0.04 eV has been taken off its energy there. For so large a misfit, larger cells changed the heats by up to 0.2 eV in our tests. No moment was put on the solute.", "Its binding energy with a vacancy of Si at 2.69 Å is 0.61 eV, so they attract. There the Se, which is on Si, moves 0.22 Å towards the empty site. With other neighbours it is 0.41 eV for Ni at 2.33 Å. Each is counted from the solute and the vacancy in cells of their own, with every cell corrected for its strain. A lone vacancy takes 0.14 eV on Si and 1.73 eV on Ni, in the growth for which the heat of solution is given. A kind that takes over 0.3 eV more than the cheapest is rare, and its binding doesn't count."]}, "run_times": {"this_property": ["Choice of a supercell: 4 s on 16 vCPUs (AMD EPYC).", "r²SCAN single point, 3 runs (3 atoms, 5,488 k-points): 6 to 7 s each on 4 vCPUs, summing to 19 s.", "r²SCAN single point, 12 runs: from 15 s (48 atoms, 3×3×3 k-mesh, spin-polarised) to 2.2 min (47 atoms, 7×7×7 k-mesh) on 16 vCPUs (AMD EPYC), summing to 8.7 min.", "r²SCAN relaxation in a fixed cell, 12 runs (3×3×3 k-mesh): from 10 s to 33 s (both of those: 47 atoms, 5 steps) on 16 vCPUs (AMD EPYC), summing to 4.1 min.", "Together these used 3.4 vCPU-hours.", "Its runs, timed or not, include those on the perfect crystal, but not any shared ones behind its elements' energies and its competing phases."]}}